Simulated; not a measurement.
{"material": "amorphous Si₇₀La₂₅Zr₅ oxide", "nominal_atomic_percent": {"La": 8.7, "O": 65.22, "Si": 24.35, "Zr": 1.74}, "how_its_cells_were_made": "The learned potential PET-MAD-S 1.6 cooled 6 melts of about 99 atoms (starting temperature 4000 to 4500 K) at 87 to 99 K/ps, with its pressure corrected to DFT's, to 45% of their starting temperature, and then to 300 K in a few ps. VASP, in r²SCAN+rVV10 without spin, then relaxed each glass's atoms and volume at 0 K. Springs kept the hot anions from pairing. So fast a quench leaves more disorder than a real glass has, and the composition may really crystallise or unmix.", "cell": "Number 5 of 6. One cell's values scatter about the glass's.", "atoms_in_the_cell": {"La": 8, "O": 64, "Si": 24, "Zr": 2}, "structure": {"method": "A learned potential's quench, last relaxed in r²SCAN+rVV10 by our DFT code.", "cubic_cell_side_angstrom": 11.06, "positions_angstrom": {"La": [[8.39, 5.1, 1.41], [5.22, 1.73, 0.09], [3.28, 9.45, 0.63], [10.63, 8.6, 1.62], [1.16, 5.06, 2.25], [10.24, 1.85, 2.97], [2.56, 1.32, 5.44], [5.36, 10.04, 8.51]], "O": [[9.91, 2.43, 10.66], [10.55, 4.69, 7.22], [6.7, 6.34, 9.35], [4.74, 7.86, 6.7], [7.13, 3.2, 4.34], [1.23, 2.73, 0.66], [5.86, 1.96, 2.26], [7.59, 4.76, 6.56], [8.63, 8.84, 3.86], [3.12, 5.88, 7.63], [4.91, 10.58, 10.64], [10.7, 6.19, 0.63], [5.6, 9.92, 5.39], [3.5, 3.62, 1.51], [3.24, 0.95, 1.23], [1.76, 2.32, 3.11], [10.81, 0.3, 4.62], [8.45, 7.6, 1.25], [8.66, 5.42, 4.16], [0.83, 10.56, 6.77], [7.52, 0.15, 3.99], [9.78, 7.21, 5.62], [3.32, 10.62, 7.35], [3.41, 2.85, 9.48], [7.28, 8.06, 5.96], [7.08, 0.76, 6.44], [10.33, 4.11, 2.43], [5.3, 4.0, 8.38], [2.13, 8.27, 7.17], [4.61, 3.71, 3.83], [0.94, 2.74, 5.95], [5.38, 1.33, 8.68], [0.34, 6.38, 9.09], [0.61, 3.81, 9.34], [7.34, 3.42, 10.6], [10.03, 10.29, 10.11], [1.52, 9.82, 9.21], [8.01, 2.55, 8.19], [0.22, 5.07, 4.86], [9.49, 3.25, 5.29], [0.96, 10.51, 0.67], [5.25, 1.33, 4.68], [6.86, 9.58, 2.0], [1.33, 8.0, 0.08], [5.29, 7.58, 4.12], [2.96, 6.91, 5.08], [4.49, 8.07, 9.53], [9.73, 0.99, 7.01], [3.08, 8.44, 2.8], [0.81, 1.15, 9.62], [5.87, 7.62, 0.55], [9.33, 10.63, 2.1], [8.43, 2.57, 1.69], [3.65, 5.9, 2.77], [4.54, 5.61, 10.55], [1.98, 5.47, 10.9], [3.74, 2.49, 6.82], [7.95, 10.87, 8.54], [6.03, 4.88, 1.9], [9.4, 9.67, 6.24], [7.59, 9.29, 10.5], [10.81, 6.91, 3.2], [9.17, 4.97, 9.43], [7.87, 0.8, 10.88]], "Si": [[0.56, 10.71, 10.2], [10.45, 10.92, 6.1], [10.13, 6.17, 4.44], [8.44, 10.58, 10.05], [4.49, 2.57, 8.21], [8.21, 1.13, 7.55], [5.75, 8.29, 5.5], [2.48, 2.27, 1.67], [4.58, 4.57, 2.42], [5.77, 2.58, 3.7], [6.37, 0.26, 5.12], [0.41, 2.54, 10.32], [3.21, 7.17, 6.68], [5.43, 6.91, 10.16], [8.12, 4.18, 5.17], [1.98, 9.8, 7.64], [8.77, 8.44, 5.44], [8.38, 2.33, 0.12], [0.82, 6.57, 10.64], [7.19, 8.49, 0.82], [10.61, 4.98, 8.78], [8.08, 10.1, 2.95], [10.91, 3.85, 5.9], [3.73, 7.28, 3.67]], "Zr": [[7.31, 4.48, 8.58], [3.21, 4.86, 9.37]]}}, "density": {"method": "The volume that VASP's r²SCAN+rVV10 gave after the learned potential's quench.", "known_error": "It was 4% from the measured density (root mean square) in 45 oxide glasses and dense films.", "g_per_cm3": 3.67}, "thermal_conductivity": {"method": "Calculated by the harmonic theory of Allen and Feldman, in r²SCAN+rVV10 without spin, by our plane-wave PAW DFT code. That relaxed the cell's atoms again at its volume, to 0.003 eV/Å, and found its force constants by perturbation theory, at 500 eV and Γ. They were interpolated to 4×4×4 wavevectors, with the long-ranged forces of the Born charges. A mode's diffusivity sums its couplings to the others by the heat flux, and we gave that sum's delta function a Gaussian's standard deviation of 1.4 meV, which is four spacings of the lower half of the modes. The modes have Bose–Einstein statistics, and the structure is frozen at every temperature. Anharmonicity, the long free paths of sound waves, any electrons' heat and a film's interfaces are left out.", "known_error": "It usually reads low, and it failed its check on films. For about 55 bulk oxide glasses at room temperature, it gave a median 0.8 of the measured value, and 0.65 to 1.1 for eight in ten. About a quarter of those were measured as diffusivities, which we multiplied by our own heat capacities. For 19 oxide and nitride films the median was 0.8 too, but that range was 0.5 to 1.6, and it predicted the changes between one laboratory's films no better than assuming none. In–Zn and In–Ga–Zn oxides read 0.45 to 0.75, and no oxide of Hf or Zr could be checked. Other temperatures are nearly unchecked, and the cold values can be much lower still, as Si₃N₄'s was at 100 K.", "at_300_k_w_per_m_k": 0.721, "along_x_y_and_z_at_300_k_w_per_m_k": [0.727, 0.744, 0.693], "by_temperature_w_per_m_k": {"100 K": 0.387, "150 K": 0.519, "200 K": 0.609, "250 K": 0.673, "300 K": 0.721, "400 K": 0.787, "500 K": 0.829, "600 K": 0.856}}, "dielectric_response": {"method": "Perturbation theory in r²SCAN+rVV10 by our DFT code, on a shifted 2×2×2 mesh, with the ions' part from the harmonic modes at Γ. One soft mode can dominate that part in a cell.", "known_error": "These weren't themselves checked against measurements. In 356 oxide cells both constants were a median 2% above those of a method in VASP, whose static constant erred by about 25% against measured oxides. That one was 1.6 to 1.8 times too high for five of nine films with much La or Zr, and only 0.4 to 0.6 of the four highest measured constants, those of Nb₂O₅, SrTa₂O₆, LaLuO₃ and a bismuth borate.", "electronic_dielectric_constant": 2.87, "static_dielectric_constant": 9.56, "mean_born_charges_e": {"La": 3.96, "O": -1.88, "Si": 3.3, "Zr": 4.78}}, "run_times": ["r²SCAN+rVV10 relaxation, perturbation theory with a field and Allen–Feldman sums in our DFT code (98 atoms): 483 s on 16 vCPUs (AMD EPYC)."]}